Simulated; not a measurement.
{"material": "amorphous Al₀.₆Sc₀.₄O₁.₂₉N₀.₁₄ on GaN", "family": "amorphous insulators on GaN and silicon carbide", "design": {"channel": "GaN", "host": "Al", "guest": "Sc", "share": 0.4, "nitrogen": 0.1}, "what": "one cell of amorphous Al₀.₆Sc₀.₄O₁.₂₉N₀.₁₄", "formula": "Al29Sc20N7O63", "method": "Quenched from the melt with the learned potential PET-MAD, which also gave the vibrations, and relaxed with its cell in r²SCAN (our DFT code). The gap with vibrations is from one snapshot, so its difference from the gap at rest is noisy. A gap is at Γ. It passes over one filled level for every 20 anions, and up to as many empty ones that are spread over fewer than ten atoms. Our DFT code is version 0.2.0, and VASP is version 6.6.1, in our patched build r10. PET-MAD gives forces in two ways, as the gradient of its energy and by a quicker direct prediction, which needn't agree with it. This cell was quenched with the gradient, and the glasses in the method's own check against measurements with the direct forces. The optical permittivity is from r²SCAN in VASP.", "check_against_measurements": {"summary": "Barriers for holes were compared with 18 photoemission values from three groups, mostly of simple oxides on GaN. A change of insulator within one group's values was 0.63 eV off, against 1.03 eV for predicting no change, but among the metal oxides alone it was hardly better than predicting no change. Barriers for electrons failed the same check (1.6 eV off, no better than no change), and oxynitrides, the interface's own dipole and the other properties are unchecked.", "properties": {"barrier for holes": {"bar": "missed, with an error in a change of 0.63 eV, where 0.5 was allowed and predicting no change gives 1.03", "least_change_taken_as_resolved": "0.65 eV"}}, "failed": {"barrier for electrons": "an error in a change of 1.63 eV, against a bar of 0.50 and 1.60 for predicting no change"}}, "known_limit": "Against 12 measured cases on GaN and SiC, ten of this method's conduction edges were within about 0.8 eV, as often high as low. MgO's was about 3 eV too low, and that of an oxide of Al and Ti 1.5 eV too high. So a change in the barrier for electrons between insulators was no better than predicting none.", "caveats": ["By our own rule, a cell is partly crystallised if its cations' strongest Bragg peak is over half a perfect crystal's. Glassy ones have 0.15 to 0.4 of it, and some lie between.", "The hybrid's gaps of these glasses can miss those of real films by about 2 eV either way. Silica's is 9.9 eV against a measured 8.9 (Afanas'ev and Stesmans, 2000), and MgO's barriers on GaN are 2.3 eV for holes and 0.1 for electrons, against a measured 1.2 and 2.8 (Supardan and colleagues, 2019)."], "quench_ps": 14.1, "partly_crystallised": false, "density_g_cm3": 3.294, "optical_permittivity_zz": 3.468, "gap_ev": {"r2scan": 4.274, "hse06": 5.275, "dielectric_dependent_pbe0": 6.355, "dielectric_dependent_pbe0_with_vibrations": 6.055}, "cations": {"Al": {"anions_around": 4.345, "median_bond_angstrom": 1.818}, "Sc": {"anions_around": 5.75, "median_bond_angstrom": 2.122}}, "largest_force_left_ev_angstrom": 0.019, "structure_from_learned_potential": {"lattice_angstrom": [[11.218, 0.0, 0.0], [0.0, 11.218, 0.0], [0.0, 0.0, 11.218]], "sites_fractional": [["O", 0.8451, 0.1302, 0.7351], ["O", 0.5105, 0.3849, 0.5771], ["Sc", 0.1752, 0.6377, 0.7726], ["O", 0.0413, 0.9613, 0.5791], ["Al", 0.2869, 0.0497, 0.8799], ["Al", 0.7996, 0.9968, 0.8027], ["Al", 0.2911, 0.0319, 0.6036], ["Al", 0.2788, 0.2416, 0.4144], ["O", 0.2522, 0.205, 0.26], ["Sc", 0.3244, 0.7285, 0.5627], ["O", 0.845, 0.7156, 0.9807], ["Al", 0.5984, 0.3375, 0.7059], ["Sc", 0.7972, 0.2012, 0.5721], ["O", 0.9428, 0.502, 0.5626], ["Al", 0.792, 0.3267, 0.3043], ["Sc", 0.71, 0.0005, 0.3391], ["Al", 0.2994, 0.4622, 0.5982], ["O", 0.4206, 0.8104, 0.0698], ["O", 0.9525, 0.7402, 0.4463], ["Al", 0.0359, 0.6292, 0.5295], ["O", 0.2809, 0.6566, 0.9272], ["Al", 0.9381, 0.2143, 0.8246], ["O", 0.8141, 0.5919, 0.7641], ["Al", 0.6698, 0.4913, 0.2278], ["O", 0.4554, 0.236, 0.1092], ["O", 0.0733, 0.1479, 0.8558], ["Al", 0.8027, 0.5083, 0.6291], ["Sc", 0.3202, 0.8695, 0.3396], ["O", 0.5668, 0.9916, 0.4632], ["O", 0.7118, 0.587, 0.5283], ["O", 0.0317, 0.619, 0.8899], ["O", 0.4266, 0.0876, 0.6522], ["O", 0.8963, 0.2821, 0.9578], ["Al", 0.1108, 0.8892, 0.7069], ["O", 0.399, 0.4427, 0.9699], ["O", 0.9817, 0.2282, 0.5361], ["O", 0.1618, 0.5568, 0.6003], ["O", 0.4382, 0.0097, 0.8825], ["O", 0.3176, 0.9103, 0.5099], ["Al", 0.7667, 0.0274, 0.0605], ["Sc", 0.949, 0.4546, 0.9083], ["Sc", 0.8709, 0.8833, 0.5392], ["Sc", 0.0692, 0.3728, 0.5935], ["Sc", 0.8017, 0.6695, 0.3762], ["N", 0.7276, 0.8279, 0.4126], ["O", 0.6926, 0.1659, 0.0174], ["O", 0.5823, 0.4998, 0.7593], ["O", 0.7415, 0.4518, 0.9409], ["Al", 0.5513, 0.3435, 0.4269], ["N", 0.6799, 0.8911, 0.0827], ["Sc", 0.1826, 0.2601, 0.0857], ["Al", 0.1709, 0.2899, 0.8344], ["Sc", 0.0037, 0.4568, 0.2399], ["O", 0.0578, 0.0666, 0.3389], ["O", 0.219, 0.0105, 0.7377], ["O", 0.0296, 0.889, 0.8437], ["O", 0.9392, 0.5022, 0.0821], ["O", 0.6208, 0.1775, 0.638], ["Al", 0.4235, 0.2866, 0.955], ["Al", 0.9761, 0.6542, 0.0534], ["O", 0.8271, 0.048, 0.4728], ["Sc", 0.5402, 0.571, 0.5795], ["O", 0.3576, 0.572, 0.707], ["Al", 0.966, 0.1328, 0.2259], ["O", 0.813, 0.4865, 0.3088], ["O", 0.211, 0.1346, 0.5111], ["O", 0.8271, 0.066, 0.2037], ["O", 0.561, 0.4702, 0.3373], ["O", 0.0062, 0.3458, 0.7632], ["Sc", 0.4365, 0.5793, 0.8657], ["O", 0.1699, 0.8831, 0.2244], ["N", 0.122, 0.6733, 0.1215], ["O", 0.4787, 0.7878, 0.3392], ["Al", 0.7631, 0.7553, 0.1103], ["Al", 0.6068, 0.2099, 0.1403], ["O", 0.6471, 0.9957, 0.8283], ["O", 0.2355, 0.7862, 0.7046], ["Al", 0.5722, 0.8337, 0.4629], ["O", 0.3748, 0.5587, 0.4867], ["O", 0.5853, 0.6846, 0.9069], ["N", 0.4431, 0.2176, 0.409], ["O", 0.8772, 0.0166, 0.9464], ["O", 0.5294, 0.2549, 0.8336], ["Al", 0.1801, 0.0461, 0.2252], ["Al", 0.5167, 0.1217, 0.5281], ["O", 0.5074, 0.7486, 0.5785], ["Sc", 0.4892, 0.7003, 0.1877], ["Al", 0.4229, 0.1467, 0.2518], ["Al", 0.532, 0.0963, 0.7801], ["Al", 0.0483, 0.0193, 0.954], ["O", 0.2291, 0.3528, 0.6988], ["N", 0.0759, 0.1087, 0.1069], ["O", 0.352, 0.5918, 0.1956], ["Sc", 0.0685, 0.7443, 0.283], ["Al", 0.759, 0.3174, 0.0161], ["O", 0.8918, 0.7264, 0.2054], ["O", 0.938, 0.283, 0.2708], ["Al", 0.0535, 0.0935, 0.4941], ["O", 0.2253, 0.7217, 0.3983], ["N", 0.2843, 0.2092, 0.927], ["O", 0.1345, 0.3941, 0.9555], ["O", 0.2013, 0.957, 0.9752], ["O", 0.3414, 0.0142, 0.2409], ["Al", 0.6886, 0.5716, 0.8585], ["Sc", 0.2413, 0.8028, 0.052], ["O", 0.5804, 0.101, 0.2447], ["O", 0.6649, 0.6397, 0.1755], ["O", 0.7533, 0.3634, 0.6639], ["Sc", 0.5531, 0.874, 0.9515], ["O", 0.2293, 0.3805, 0.4651], ["O", 0.1743, 0.4203, 0.195], ["Sc", 0.9136, 0.746, 0.8078], ["Sc", 0.2359, 0.5295, 0.0593], ["Sc", 0.2567, 0.5418, 0.3444], ["O", 0.0692, 0.5645, 0.3668], ["O", 0.8192, 0.8712, 0.711], ["O", 0.0243, 0.7287, 0.6651], ["O", 0.7027, 0.2762, 0.4225], ["N", 0.698, 0.3414, 0.1675]]}, "structure_after_r2scan": {"lattice_angstrom": [[11.428, -0.051, -0.018], [-0.051, 11.201, 0.015], [-0.018, 0.015, 10.978]], "sites_fractional": [["O", 0.8434, 0.1311, 0.7344], ["O", 0.5175, 0.3834, 0.5738], ["Sc", 0.1737, 0.6389, 0.7738], ["O", 0.041, 0.9636, 0.5809], ["Al", 0.2913, 0.0503, 0.8836], ["Al", 0.7964, 0.9974, 0.8019], ["Al", 0.2958, 0.0319, 0.604], ["Al", 0.2827, 0.2428, 0.4145], ["O", 0.2532, 0.205, 0.2582], ["Sc", 0.3285, 0.7301, 0.5628], ["O", 0.8449, 0.7151, 0.9797], ["Al", 0.5999, 0.3382, 0.7065], ["Sc", 0.7965, 0.2013, 0.5699], ["O", 0.9386, 0.5043, 0.5618], ["Al", 0.7928, 0.3229, 0.3008], ["Sc", 0.7065, 0.9965, 0.3326], ["Al", 0.2917, 0.464, 0.5991], ["O", 0.4227, 0.8067, 0.0785], ["O", 0.9506, 0.7427, 0.4473], ["Al", 0.033, 0.6304, 0.5312], ["O", 0.2802, 0.6596, 0.9287], ["Al", 0.9382, 0.2144, 0.8235], ["O", 0.8106, 0.5966, 0.7617], ["Al", 0.6737, 0.4896, 0.2267], ["O", 0.4589, 0.2361, 0.107], ["O", 0.0719, 0.1493, 0.8516], ["Al", 0.8002, 0.5086, 0.6274], ["Sc", 0.3258, 0.8675, 0.3344], ["O", 0.5678, 0.9886, 0.4634], ["O", 0.7087, 0.5845, 0.5247], ["O", 0.0306, 0.619, 0.8913], ["O", 0.4294, 0.0873, 0.6535], ["O", 0.8955, 0.2825, 0.9585], ["Al", 0.1132, 0.8897, 0.7077], ["O", 0.3949, 0.4443, 0.9704], ["O", 0.9827, 0.2266, 0.5359], ["O", 0.1566, 0.5546, 0.6006], ["O", 0.4403, 0.0124, 0.8888], ["O", 0.3227, 0.9117, 0.5075], ["Al", 0.77, 0.028, 0.0589], ["Sc", 0.9467, 0.4562, 0.9064], ["Sc", 0.871, 0.8884, 0.5357], ["Sc", 0.0654, 0.3752, 0.5918], ["Sc", 0.8026, 0.668, 0.3769], ["N", 0.7266, 0.8252, 0.4112], ["O", 0.6947, 0.1639, 0.0132], ["O", 0.58, 0.5028, 0.7594], ["O", 0.7424, 0.453, 0.9384], ["Al", 0.5529, 0.3427, 0.4215], ["N", 0.6837, 0.8924, 0.0877], ["Sc", 0.1793, 0.2615, 0.0878], ["Al", 0.1692, 0.2875, 0.8341], ["Sc", 0.0012, 0.4567, 0.2436], ["O", 0.0598, 0.0662, 0.3403], ["O", 0.2228, 0.0101, 0.7393], ["O", 0.0341, 0.8879, 0.8469], ["O", 0.9396, 0.5026, 0.0834], ["O", 0.6221, 0.1762, 0.6397], ["Al", 0.4202, 0.2892, 0.9543], ["Al", 0.9742, 0.6559, 0.0564], ["O", 0.8203, 0.0486, 0.4699], ["Sc", 0.5397, 0.5679, 0.5746], ["O", 0.3503, 0.5705, 0.7105], ["Al", 0.9674, 0.1315, 0.2272], ["O", 0.8135, 0.4835, 0.309], ["O", 0.2152, 0.135, 0.5124], ["O", 0.8294, 0.0672, 0.2039], ["O", 0.5604, 0.4723, 0.3321], ["O", 0.0022, 0.348, 0.7613], ["Sc", 0.4349, 0.5824, 0.8679], ["O", 0.1724, 0.8835, 0.2253], ["N", 0.1206, 0.6741, 0.1228], ["O", 0.4796, 0.7814, 0.3431], ["Al", 0.7643, 0.7552, 0.1107], ["Al", 0.6072, 0.2076, 0.1358], ["O", 0.6464, 0.9938, 0.8286], ["O", 0.2354, 0.787, 0.7031], ["Al", 0.5741, 0.831, 0.4663], ["O", 0.372, 0.5578, 0.4871], ["O", 0.5855, 0.6853, 0.9131], ["N", 0.4441, 0.2168, 0.4069], ["O", 0.8786, 0.0154, 0.9444], ["O", 0.5282, 0.2571, 0.8351], ["Al", 0.181, 0.0456, 0.2245], ["Al", 0.5193, 0.1199, 0.5271], ["O", 0.5087, 0.746, 0.584], ["Sc", 0.4904, 0.6881, 0.1919], ["Al", 0.4243, 0.1459, 0.2484], ["Al", 0.5344, 0.097, 0.7825], ["Al", 0.051, 0.0194, 0.9526], ["O", 0.2238, 0.3511, 0.697], ["N", 0.0755, 0.1079, 0.1059], ["O", 0.3467, 0.5903, 0.195], ["Sc", 0.0693, 0.7476, 0.286], ["Al", 0.7585, 0.3166, 0.0113], ["O", 0.8942, 0.7255, 0.2041], ["O", 0.9372, 0.2817, 0.271], ["Al", 0.0609, 0.0964, 0.4975], ["O", 0.2269, 0.7226, 0.3978], ["N", 0.2824, 0.2102, 0.929], ["O", 0.1329, 0.3941, 0.9542], ["O", 0.204, 0.9585, 0.9785], ["O", 0.341, 0.0151, 0.2361], ["Al", 0.6871, 0.5746, 0.8583], ["Sc", 0.2438, 0.8027, 0.0542], ["O", 0.5789, 0.0983, 0.2416], ["O", 0.6684, 0.6393, 0.1773], ["O", 0.7523, 0.364, 0.6665], ["Sc", 0.5532, 0.8748, 0.9591], ["O", 0.2293, 0.3809, 0.4623], ["O", 0.1685, 0.421, 0.1976], ["Sc", 0.9152, 0.7479, 0.8076], ["Sc", 0.2294, 0.5305, 0.058], ["Sc", 0.2515, 0.5429, 0.3441], ["O", 0.0674, 0.5677, 0.3702], ["O", 0.822, 0.873, 0.7103], ["O", 0.0281, 0.7294, 0.6668], ["O", 0.7011, 0.2757, 0.4196], ["N", 0.6979, 0.3395, 0.1646]]}, "run_times": ["r²SCAN and HSE06 on the channel's crystal in our DFT code (4 atoms): 11 s on 16 vCPUs (Intel Xeon).", "melt and quench of the insulator on the channel with PET-MAD, 10 runs (298 atoms): 1,165 to 2,798 s each on 16 vCPUs (AMD EPYC).", "r²SCAN relaxation of the stack in our DFT code, 10 runs (388 atoms): 379 to 977 s each on 16 vCPUs (AMD EPYC, Intel Xeon).", "melt, quench and vibrations of the glass with PET-MAD, on its energy's gradient, 6 runs (119 atoms): 4,737 to 4,885 s each on 4 vCPUs (AMD EPYC).", "r²SCAN relaxation of the glass in our DFT code, 6 runs (119 atoms): 87 to 179 s each on 16 vCPUs (AMD EPYC, Intel Xeon).", "levels of the glass in our DFT code, once with HSE06 and twice with dielectric-dependent PBE0, 6 runs (119 atoms): 239 to 469 s each on 16 vCPUs (AMD EPYC)."]}